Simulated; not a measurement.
{"formula": "Er2O2(CN2)", "space_group": "P-3m1", "property": "Seebeck coefficient against doping and temperature", "of": {"carriers": "electrons"}, "method": {"name": "Boltzmann equation at a constant relaxation time, on HSE06's bands without spin–orbit coupling, as our own script fitted them to its levels and r²SCAN's", "program": "Our DFT code and BoltzTraP2 26.3.1", "known_error": "In our only tests with gaps over 1 eV in r²SCAN, on three oxides and TiCoSb, whose gaps reach 2.2 eV, it fell short of all 14 measured coefficients, typically by a third. Those tests were with spin–orbit coupling. Our checks add no k-points between the lines that a note describes, so a value can occasionally be off by several times what they show, above all where many bands cross near an edge, as in a supercell."}, "notes": ["Each mass is that of one parabolic band with as many electrons and the same conductivity or Seebeck coefficient.", "The values without an axis are for grains of all orientations side by side.", "While one sign of carrier conducts, the coefficient depends on how the relaxation time changes with energy, and not on its length. The second set of values has scattering in proportion to the density of states, which in doped crystals missed measurements by more, nearly always falling short, and sometimes had the wrong sign.", "The highest power factor is sought among the dopings of 10¹⁷ to 10²¹ per cm³ that give the coefficient the carriers' own sign, and leave the Fermi level within 0.5 eV of the gap.", "Doping only moves the Fermi level in the static crystal's bands, which is crude at 10²¹ per cm³. Phonon drag and polarons are left out, and whether the crystal can be so doped or so heated isn't calculated.", "The remaining notes are on the crystal's structure and ground state.", "Er is calculated as trivalent, with its 4f electrons held in the core, so their moment and levels are left out. Its PAW file is pslibrary's, regenerated with an added f projector that was set by agreement with VASP.", "The gap in r²SCAN is usually too narrow, but the 4f levels that are left out, above all Pr's and Tb's, can really lie inside a wide gap, and make the real one narrower still."], "caution": "Some of these results are doubtful; see the notes after them.", "values": {"net_doping_per_cm3": [1e+18, 1e+19, 1e+20, 1e+21], "seebeck_coefficient_microvolt_per_K": {"300 K": [-450, -256, -96, -21], "600 K": [-544, -348, -166, -51], "900 K": [-602, -404, -216, -82]}, "seebeck_coefficient_with_scattering_by_density_of_states_microvolt_per_K": {"300 K": [-401, -210, -58, -5], "600 K": [-488, -292, -115, -6], "900 K": [-542, -344, -158, -16]}, "seebeck_coefficient_by_axis_microvolt_per_K": {"a": {"300 K": [-452, -258, -99, -22], "600 K": [-549, -353, -172, -53], "900 K": [-609, -411, -222, -84]}, "c": {"300 K": [-441, -247, -81, -9], "600 K": [-519, -322, -133, -26], "900 K": [-562, -364, -172, -49]}}, "conductivity_over_relaxation_time_1e18_per_ohm_m_s": {"300 K": [0.041, 0.4, 3.8, 28], "600 K": [0.038, 0.38, 3.6, 28], "900 K": [0.035, 0.35, 3.4, 26]}, "conductivity_over_relaxation_time_by_axis_1e18_per_ohm_m_s": {"a": {"300 K": [0.049, 0.49, 4.8, 40], "600 K": [0.047, 0.47, 4.6, 39], "900 K": [0.045, 0.45, 4.4, 37]}, "c": {"300 K": [0.024, 0.23, 2.0, 5.4], "600 K": [0.02, 0.19, 1.7, 5.5], "900 K": [0.016, 0.15, 1.4, 5.5]}}, "fermi_level_above_the_conduction_band_bottom_eV": {"300 K": [-0.07, 0.0, 0.1, 0.42], "600 K": [-0.2, -0.07, 0.08, 0.41], "900 K": [-0.35, -0.17, 0.04, 0.38]}, "conductivity_mass_in_electron_masses": {"300 K": [0.7, 0.7, 0.73, 1.0], "600 K": [0.74, 0.74, 0.77, 1.0], "900 K": [0.8, 0.8, 0.83, 1.1]}, "seebeck_mass_in_electron_masses": {"300 K": [0.71, 0.71, 0.74, 0.71], "600 K": [0.74, 0.74, 0.76, 0.86], "900 K": [0.77, 0.77, 0.79, 0.95]}, "highest_power_factor_over_relaxation_time_1e10_W_per_m_K2_s": {"300 K": 3.7, "600 K": 10, "900 K": 18}, "doping_at_that_power_factor_per_cm3": {"300 K": 5e+19, "600 K": 2e+20, "900 K": 3e+20}, "seebeck_coefficient_at_that_power_factor_microvolt_per_K": {"300 K": -131, "600 K": -133, "900 K": -138}, "gap_of_these_bands_eV": 5.23}, "structure": {"cell": {"a": 3.656, "c": 8.11}, "sites": [["Er", "2d", "1/3", "2/3", 0.3237], ["C", "1a", 0, 0, 0], ["O", "2d", "1/3", "2/3", 0.6025], ["N", "2c", 0, 0, 0.1512]], "relaxed_in": "r²SCAN", "starting_structure": "a calculated one from the Materials Project"}, "ground_state": {"method": "r²SCAN", "program": "our DFT code", "energy_above_hull_meV_per_atom": 0, "magnetic_order_without_4f_moments": "none"}, "notes_on_the_results": {"notes": ["The bands are r²SCAN's, corrected by a fit to HSE06's own levels at 60 k-points. Near the edges the fit misses a point that is left out of it by about 2 meV, on average.", "The bands have a gap of 5.23 eV, against a gap of 4.40 eV in r²SCAN. The 4f electrons of Er are held in the core. That leaves out their moments, which would scatter the carriers, and their levels, which may lie in the gap and trap them.", "Within 0.3 eV of their bottom, the conduction bands have minima at Γ (one valley).", "These bands leave out spin–orbit coupling, which our DFT code can't give with the PAW files that we made to hold 4f in the core. It would change the coefficient wherever it splits or moves a band's edge. In VASP's r²SCAN, the bands have a gap of 4.39 eV with it, and a gap of 4.41 eV without.", "The sums count the calculated bands' states within 1.2 eV of the band edges, with BoltzTraP2's limit on the Fermi function's argument (fd._FD_XMAX) set to 60. For the second set, our script finds the mean squared velocity at each energy in bins of 0.005 meV, on up to eight randomly shifted k-meshes.", "BoltzTraP2 interpolated the bands from 488 k-points that symmetry leaves distinct, and misses further points near the edges by about 2 meV. The crystal's lattice planes lie up to 8.1 Å apart, so each k-point near a band edge was put on a line of 20 across the zone, at right angles to those planes. As a check, the sums were repeated with lines of half as many, and with a Fourier series that is smoother from one line to the next, each time with other random shifts. That changes the given tables of Seebeck coefficients and conductivities by 1% or less, with a coefficient's size taken as at least 86 μV/K and at most 500.", "The remaining notes are on the crystal's structure and ground state.", "An estimate puts this formula's other structure higher. It rests on a stored DFT result in VASP's r²SCAN, shifted by a fit to the scale of our DFT code's r²SCAN. Only the shift depends on a structure that a learned potential relaxed."]}, "run_times": {"this_property": ["Our DFT code, r²SCAN single point with band energies, 4 runs (7 atoms, 144 k-points): from 5 s (bands at 12 k-points) to 10 s (bands at 119 k-points) on 4 vCPUs (AMD EPYC), summing to 29 s.", "Gaussian-process model of a hybrid's correction to the bands, 3 runs: 1 to 2 s each on 4 vCPUs (AMD EPYC), summing to 4 s.", "Our DFT code, HSE06 single point with band energies, 2 runs (7 atoms, 75 k-points, light settings): 91 s (bands at 20 k-points) and 4.2 min (bands at 28 k-points) on 16 vCPUs (AMD EPYC).", "Our DFT code, r²SCAN single point with band energies, 2 runs (7 atoms, 144 k-points): 4 s (bands at 176 k-points) and 4 s (bands at 175 k-points) on 16 vCPUs (Intel Xeon).", "BoltzTraP2, band interpolation and Boltzmann transport, 3 runs (7 atoms, 4 bands): from 19 s (248 irreducible k-points) to 36 s (488 irreducible k-points) on 4 vCPUs (AMD EPYC), summing to 83 s.", "BoltzTraP2, band interpolation and search for valleys (7 atoms, 4 bands, 143 irreducible k-points): 4 s on 4 vCPUs (AMD EPYC).", "Together these used 1.7 vCPU-hours."]}}